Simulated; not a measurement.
{"formula": "NiSn2F6", "space_group": "P-3", "property": "lattice thermal conductivity", "of": {"temperature_K": 600}, "method": {"name": "the phonons' Boltzmann equation with three-phonon, four-phonon and isotope scattering but none by spins, and wave-like tunnelling between branches, on forces from r²SCAN+U+rVV10", "program": "The DFT code, phono3py 4.13 and FourPhonon 1.3, with our own scripts for the force constants", "known_error": "In our tests near 300 K, some in PBEsol, crystals that were too anharmonic for this method or had imaginary modes came out at 0.3 to 4 times the measured value."}, "notes": ["The crystal is taken as perfectly ordered, and any mixing of its elements on one kind of site, as in a solid solution, would usually lower the conductivity, and greatly if their masses differ widely.", "Wavevectors q are in the reciprocal axes of the conventional cell.", "The values leave out spin–orbit coupling.", "The remaining notes are on the crystal's structure and ground state.", "In our tests on five chlorides and bromides, the gap in r²SCAN with a U was up to 1.5 eV too narrow. We have tested no fluoride, whose gap may be several eV too narrow.", "r²SCAN+U+rVV10 can choose the wrong magnetic order, or give one to a crystal that really has none."], "caution": "Some of these results are doubtful; see the notes after them.", "structure": {"cell": {"a": 5.816, "c": 4.27}, "sites": [["Ni", "1a", 0, 0, 0], ["Sn", "2d", "1/3", "2/3", 0.1655], ["F", "6g", 0.1157, 0.3534, 0.7892]], "relaxed_in": "r²SCAN+U+rVV10 (U = 2.4 eV on Ni)", "starting_structure": "a calculated one from the Alexandria database"}, "values": {"conductivity_W_per_m_K": null}, "ground_state": {"method": "r²SCAN+U+rVV10", "program": "dft", "energy_above_hull_meV_per_atom": 95, "magnetic_order": "antiferromagnetic", "kind_of_order_is_decided_in_this_method": false}, "notes_on_the_results": {"notes": ["The conductivity isn't settled, since in displacements as large as thermal motion's at 600 K the cubic forces are 30.8% of the harmonic ones, and we trust force constants of the lattice at rest only up to 30%. The fitted force constants give no imaginary phonon.", "Its phonons' widths are on average 32.2% of their frequencies, counting none as over 100%, where we trust this perturbation theory only up to 8%. Without four-phonon scattering, whose calculated rates are unsure once they are so high, the mean width would be 18.7%. Much of the heat would pass by tunnelling between modes, which this method overestimates in a crystal of weakly bound layers, chains or molecules. The solution itself came to 0.92 W/(m K), as a mean over directions. That and the figures below may be far off, and count as no values. In our tests, crystals that were too anharmonic mostly came out at 0.4 to 0.9 times their measured conductivities, but CuI at 4 times. The force constants were fitted to the forces in 78 randomly displaced supercells, with Born charges found by perturbation theory with PBEsol+U, on the crystal as relaxed in that, with a U of 6.2 eV on Ni.", "By direction, the solution came to 1.06 W/(m K) in the plane of a and b, and 0.63 along c. The lowest isn't settled, since much of it is tunnelling between modes, which this method overestimates across weakly bound layers or chains.", "The forces are those of the antiferromagnetic state that was calculated, at 0 K. Its spins then have less symmetry than the crystal, so the fit averages the force constants over their domains, and misses the harmonic forces by 1.3%. Heat that the spins carry is left out, and so is their scattering of phonons. That scattering would lower the lattice's part, above all where the spins are disordered. In our test at 300 K, MnF₂, MnO and MnTe, and NiO and Fe₂O₃ with a U, came out at 0.7 to 1.4 times their measured conductivities, but Cr₂O₃ at 3.4 times.", "The heat capacity is 2.90 MJ/(m³ K). In displacements as large as classical thermal motion's, the cubic forces are 31% of the harmonic ones. The strongest bonds set that figure, which says little of a loosely held atom. Over all the modes, most of which carry little heat, the phonons' widths are on average 32.2% of their frequencies, and would be 18.7% without four-phonon scattering. Four-phonon collisions make 37% of the scattering of those that carry the heat.", "Half of the heat is carried by phonons below 31 cm⁻¹, and nine tenths below 307, in a spectrum that reaches 432. Half is carried by free paths of over 3.0 nm, in modes that hold 0.57% of the heat capacity. Half is carried by phonons that are faster than 1.7 km/s, and half by those that live longer than 1.6 ps. These medians follow whichever modes still carry the heat, so more scattering can raise them.", "By frequency, in steps of 50 cm⁻¹ from zero, the shares of the heat are 65, 9, 6, 3, 3, 3, 5 and 4%, with 2% above 400. By branch, counted from the lowest at each wavevector, the first 6 carry 31, 21, 16, 4, 1 and 1%, and the other 21 together 26%.", "These are the 8 modes with the largest shares of the heat on this mesh of 1,053 wavevectors, each with its number of equivalent wavevectors, its frequency, speed and lifetime, and their joint share: branch 1 at q = (1/9, 0, 0), ×6, 12 cm⁻¹, 1.7 km/s, 19 ps, 7.6%; branch 1 at q = (0, 1/9, 1/13), ×6, 17 cm⁻¹, 1.8 km/s, 10 ps, 3.9%; branch 3 at q = (1/9, 0, 0), ×6, 28 cm⁻¹, 3.5 km/s, 2.0 ps, 3.5%; branch 3 at q = (0, 0, 1/13), ×2, 16 cm⁻¹, 2.6 km/s, 12 ps, 3.0%; branch 1 at q = (1/9, 0, 1/13), ×6, 18 cm⁻¹, 1.9 km/s, 7.3 ps, 3.0%; branch 2 at q = (1/9, 0, 0), ×6, 16 cm⁻¹, 2.1 km/s, 4.4 ps, 2.8%; branch 1 at q = (0, 0, 1/13), ×2, 9 cm⁻¹, 1.5 km/s, 24 ps, 2.2%; branch 2 at q = (0, 0, 1/13), ×2, 9 cm⁻¹, 1.5 km/s, 24 ps, 2.2%. The modes nearest Γ also stand for the longer waves that the mesh misses, so their shares, and those of the lowest frequencies, depend on the mesh. The four-phonon rates are sampled at random, so the lifetime and share of a mode that is scattered mostly that way can be far off.", "It would be 19% higher without four-phonon scattering, the same with one isotope of each element, and the same by relaxation times. Tunnelling between modes gives 72% of it, or 0.66 W/(m K), which is left out of the shares of the heat above. Our own correction for the longest sound waves, which phono3py's mesh samples poorly, gives 4% of the conductivity. In grains of 100 nm, whose walls scatter every phonon, it is 0.89 W/(m K), or 97% as much. That includes 0.66 W/(m K) of tunnelling, which was calculated again with the walls' scattering added to the modes' widths. Of the heat in those grains, tunnelling aside, half is carried below 34 cm⁻¹ and nine tenths below 313, and the lowest three branches carry 66%. Tunnelling isn't calculated again for the mean values without four-phonon scattering and with one isotope of each element, but is held at 0.66 W/(m K).", "By the fitted force constants, the lowest optical mode at Γ is 73 cm⁻¹, moving the atoms mostly along c, with 83% of its kinetic energy on Sn and 17% on F; and the lowest mode of the waves that double the cell, at A, is 38 cm⁻¹, moving the atoms mostly perpendicular to c, with 75% of its kinetic energy on Sn, 14% on F and 11% on Ni. Under 40 cm⁻¹ the fit can be off by tens of cm⁻¹, and can hide a weak instability. A mode can be low because its atoms are heavy, so these shares needn't show which atom is held most loosely.", "At 600 K its phonons are strongly damped. Heat then also shifts their frequencies, which is left out, and can change the value by a third or more.", "A separate calculation of its harmonic spectrum, by frozen waves, found no imaginary mode at its own wavevectors.", "The remaining notes are on the crystal's structure and ground state.", "Another structure of this formula, one from Alexandria in space group C2/c, lies 8 meV per atom below the crystal.", "The magnetic order is undecided, since the lowest states are too close to rank with confidence.", "The gap depends on the order: in r²SCAN+U+rVV10 and on the same k-points, another state, with a net moment of 2.0 μB per formula unit, has a gap that is 0.14 eV narrower."]}, "run_times": {"this_property": ["Drawing of randomly displaced supercells: 3 s on 4 vCPUs (AMD EPYC).", "r²SCAN+U+rVV10 single point, 82 runs (spin-polarised): from 14 s (72 atoms, 4 k-points) to 2.1 min (90 atoms, 6 k-points) on 16 vCPUs, summing to 61 min.", "PBEsol+U single point (18 atoms, 48 k-points, spin-polarised): 46 s on 4 vCPUs (Intel Xeon).", "PBEsol+U relaxation, 2 runs (18 atoms, spin-polarised): 25 s (175 k-points, 2 steps) and 28 s (48 k-points, 9 steps) on 16 vCPUs (Intel Xeon).", "PBEsol+U single point with band energies, 3 runs (18 atoms, 175 k-points, spin-polarised): from 28 s (bands at 55 k-points) to 44 s (bands at 156 k-points) on 16 vCPUs (Intel Xeon), summing to 1.7 min.", "PBEsol+U DFPT permittivity and Born charges with their ground state (18 atoms, 48 k-points, further k-points of its own for the field's response, spin-polarised): 97 s on 16 vCPUs (Intel Xeon).", "phono3py and FourPhonon, phonon Boltzmann transport with three-phonon scattering and randomly sampled four-phonon processes, after a fit of force constants to given forces (9 atoms, 1,053 three-phonon q-points): 3.8 min on 16 vCPUs (AMD EPYC).", "Together these used 18 vCPU-hours."]}}